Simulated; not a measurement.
{"formula": "BaHoFe4O7", "space_group": "P1", "property": "magnetic ground state among collinear orders", "method": {"name": "r²SCAN+U (U = 2.5 eV on Fe)", "program": "our DFT code", "known_error": "On oxides and halides with a U in our tests, it told rightly whether a magnet has a net moment or is an antiferromagnet in 158 of 184, missed measured ordered moments by 0.3 μB on average, and gave an order to 10 of 11 that really have none. Its competing phases and elements may have used one too. Put on one zero, their energies agreed within 0.13 meV per atom in nine of ten, but about one magnetic run in fifty ended in another state."}, "notes": ["The moments are spins alone, and a site's is that within a sphere whose radius is about 0.4 of its atom's shortest bond.", "A label such as Fe3 counts that element's sites, in the structure's order.", "Ho is calculated as trivalent, with its 4f electrons held in the core, so their moment and levels are left out. Its PAW file is pslibrary's, regenerated with an added f projector that was set by agreement with VASP.", "In our tests on oxides, the gap in r²SCAN with a U missed measured ones by 0.5 eV on average, and was about as often too wide as too narrow.", "With a U, an order of the d orbitals can distort a crystal far more than it really does."], "caution": "Some of these results are doubtful; see the notes after them.", "structure": {"cell": {"a": 6.155, "b": 6.308, "c": 6.315, "alpha": 118.41, "beta": 118.27, "gamma": 91.66}, "sites": [["Ba", "1a", 0, 0, 0], ["Ho", "1a", 0.7381, 0.2415, 0.5003], ["Fe", "1a", 0.3498, 0.6381, 0.7592], ["Fe", "1a", 0.3797, 0.6104, 0.3001], ["Fe", "1a", 0.3857, 0.1307, 0.7508], ["Fe", "1a", 0.8723, 0.6403, 0.2528], ["O", "1a", 0.4196, 0.4151, 0.4699], ["O", "1a", 0.4662, 0.011, 0.0197], ["O", "1a", 0.4977, 0.5099, 0.0188], ["O", "1a", 0.5569, 0.9714, 0.5512], ["O", "1a", 0.959, 0.5595, 0.5286], ["O", "1a", 0.982, 0.4746, 0.9975], ["O", "1a", 0.9972, 0.999, 0.4343]], "relaxed_in": "r²SCAN+U (U = 2.5 eV on Fe)", "starting_structure": "a calculated one from the Materials Project"}, "values": {"magnetic_order_without_4f_moments": "ferrimagnetic", "kind_of_order_is_decided_in_this_method": false, "net_moment_without_4f_moments_μB_per_formula_unit": 1.0, "magnetisation_without_4f_moments_T": 0.065, "site_moments_without_4f_moments_μB": {"Fe3": -3.25, "Fe4": 3.72, "Fe1": -3.23, "Fe2": 3.26, "O3": 0.09, "O6": 0.21, "O2": -0.11, "O5": 0.11, "O7": 0.11}, "list_of_orders": [{"order": "spins opposed in none of the Fe–Fe pairs at 2.80 Å, all at 3.00 Å, all at 3.22 Å, all at 3.33 Å and all at 3.35 Å", "energy_meV_per_magnetic_atom": -35}, {"order": "spins opposed in none of the Fe–Fe pairs at 2.80 Å, all at 3.00 Å, all at 3.22 Å, all at 3.33 Å and none at 3.35 Å", "energy_meV_per_magnetic_atom": -34}, {"order": "spins opposed in none of the Fe–Fe pairs at 2.80 Å, half at 3.00 Å, all at 3.22 Å, none at 3.33 Å and half at 3.35 Å", "energy_meV_per_magnetic_atom": -31}, {"order": "the ground state's order (spins opposed in none of the Fe–Fe pairs at 2.80 Å, all at 3.00 Å, none at 3.22 Å, none at 3.33 Å and all at 3.35 Å)", "energy_meV_per_magnetic_atom": -30}, {"order": "parallel spins", "energy_meV_per_magnetic_atom": 0}, {"order": "spins opposed in all of the Fe–Fe pairs at 2.80 Å, half at 3.00 Å, none at 3.22 Å, all at 3.33 Å and half at 3.35 Å", "energy_meV_per_magnetic_atom": 47}]}, "ground_state": {"method": "r²SCAN+U", "program": "our DFT code", "energy_above_hull_meV_per_atom": 47}, "notes_on_the_results": {"notes": ["By their coarse meshes of k-points, the list's energies can be several meV off.", "The crystal's relaxation began in space group I-4 with 13 atoms in the primitive cell, and didn't keep that symmetry.", "Another structure of this formula, one from the Materials Project in space group P2_1, lies 6 meV per atom below the crystal.", "The lowest calculated mixture of competing phases rests on the fitted energy of Fe, with which that metal's compounds are usually off by 0.1 eV for each of its atoms, and seldom by over 0.3. Alloys and other metal-rich compounds of Fe are left out in r²SCAN+U, and one of them might lower the mixture.", "The magnetic order is undecided, since the lowest states are too close to rank with confidence. One of them has a net moment of 9.0 μB per formula unit, and the values are for another. Spins are opposed in all of the Fe1–Fe2 pairs at 2.92 Å and in none of the Fe2–Fe4 pairs at 3.01 Å.", "This is the lowest state found from 20 collinear starts. The list's distances and energies, per Fe, are from rougher runs with fewer k-points, on the structure relaxed from parallel spins. With the two compared states relaxed and with the full k-points, this state lies 55 meV per Fe below parallel spins. The order that is lowest in the list was relaxed too, and ended clearly higher. The list leaves out further states, from −28 up.", "This order would keep the crystal's symmetry, but gains by a distortion that changes it, to which another order led.", "The electrons with a U may settle in several states, and this is the lowest that a search found in this cell. The orbitals with a U have less symmetry than the starting structure, and the atoms were free to follow. A run that starts from free atoms' orbitals, with high parallel spins, ends instead in a metal. That lies 14 meV per atom above the lowest state that a search of the orbitals finds, with both on a starting guess that a learned potential had relaxed and DFT hadn't."]}}